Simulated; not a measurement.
{"film": "NiSi", "face": "NiSi(111)", "precursor": "Ni(acac)2", "co_reactants": ["SiCl4", "H2"], "abbreviations": {"Hacac": "acetylacetone (enol), C5H8O2", "acac": "acetylacetonate, C5H7O2"}, "about": "A calculated cycle of thermal atomic layer deposition (ALD), in growth on one face of the film itself, so it says nothing of nucleation on another material. Its values are calculated, and use a measurement only where they say so. The precursor and the process may never have been tried, and volatility wasn't calculated. * marks an adsorbed species, (g) a gas and (s) a solid. Formulas show which atoms are joined, and no multiple bonds.", "caveat": "In rev-vdW-DF2's tests of this slab with Cl, CO and an adatom, a finer k-mesh than the energies' moved an energy of adsorption by up to 0.01 eV (0.8%), a wider cell (where the site was the same) by 0.009 eV (0.7%), and more held layers by 0.03 eV (2.3%), where the percentages are of those energies' mean size.", "series": ["Thermal ALD on NiSi(111) with SiCl4 and then H2, in which the metal's precursor changes", "Thermal ALD on NiSi(111) from Ni(acac)2, in which the co-reactant changes", "Thermal ALD from Ni(acac)2 and SiCl4 and then H2, in which the film or its face changes"], "conditions": "Ni(acac)2 at 10 Pa for 2 s, then SiCl4 at 100 Pa for 10 s, then H2 at 100 Pa for 10 s, each followed by 5 s in vacuum.", "method": {"slab": "The slab was cut from the crystal at rev-vdW-DF2's lattice (a = 5.156, b = 3.364, c = 5.600 Å), and is 8.2 Å thick, with its lowest 57% of atoms held and Ni and Si outermost. In rev-vdW-DF2 it had the lowest surface energy, by only 1 to 3%, of 39 endings of 9 low-index faces that aren't polar, each in its smallest cell, at chemical potentials midway between those of the film's equilibria with its two neighbouring solids.", "dft": "Plane-wave PAW DFT in our DFT code. Each adsorbed fragment and each step was calculated alone on a slab about 11 to 14 Å wide. Learned potentials proposed poses and paths, and rev-vdW-DF2 gave the structures and the adsorbates' harmonic vibrations. r²SCAN+rVV10, optB88-vdW and RPBE are single points on those. optB88-vdW is close kin to rev-vdW-DF2, so their agreement shows little. RPBE has no dispersion, and can leave a molecule unbound on those structures, which acts as a false barrier to its landing, so its kinetics means little for bulky precursors.", "network": "The steps were listed by rule: the loss of each ligand, the scissions of small fragments, chosen transfers of H and of ligands, and the ways to volatile products. A step outside that list may be faster. A metal complex or silane that any of our cycles doses is taken only in the pose in which it lands, even where a step makes it on the face. Some have a form that is lower by 0.2 to about 2 eV, so such a step can be far too slow. A larger ligand breaks down only by the one or two routes that a rough search with the learned potential PET-MAD found easiest, and takes H in one order. That choice matters: for one Ru precursor, adding other cycles' carbon fragments cut the growth 7 to 600 times, and the precursor's own deposition thousands of times.", "rates": "Harmonic transition-state theory, on the adsorbates' own modes less a saddle's lowest, with those under 50 cm⁻¹ raised to that, and ideal gases with their full entropy. There's no tunnelling, and equivalent paths count once. Diffusion and a molecule's landing in its adsorbed state are assumed to have no barrier. An atom joins or leaves a solid, with no barrier, as a bare adatom. On a flat face a lone one usually lies well above the solid, so the last ligand may leave more easily at a real step or island. A metal atom can also do so with one of the face's O, as at a kink, and in a further run with one halogen. Either can give etching, which may or may not be real. Where DFT's layers of a compound film's own elements, or of Al or Zn, gather into islands, atoms also pass straight between those and the solids, which can speed etching as well as growth, though a step's values are a lone adatom's. Other atoms first have to leave theirs.", "simulation": "Our own mean-field rate equations, with 15 sites a nm² and nothing fitted to measurements, ran from the clean face for up to 100 cycles. Residues can go on building up for thousands, so even a growth that isn't marked as still changing may later fall, or stop. By-products never return, one with a metal, Si or B but no C or H leaves no faster than its vapour pressure in that functional allows (where it isn't also a reactant, and the calculated solids and 100 Pa of O2 can make it up; RPBE's is often many powers of ten above the others', and can give false etching), and the face keeps its structure. In a cycle, residues stay on top and block the face, and a solid that their chemical potentials favour is only noted. The precursor was also run by itself, on the steps that all its cycles on this face share, and once more with its metal's carbides, nitrides, oxides and phosphides free to grow and one atomic layer of the film within reach. Any carbon of its own can also become graphite, with no barrier, in a third such run, and in no other. In those three its own O, and its N except on a nitride, are crowded as its other fragments are. No other solid has a surface of its own, so the model can miss the growth of an oxide that ends a real window. The cycles ended sooner only where they repeated exactly, or were very slow to integrate. Any others are marked as still changing if their deposit varied by over 5% plus 0.005 atoms a nm² in the last 30, unless they swing. A swing's mean can depend on the time steps. The metal and each calculated compound of the film's two elements can grow, with no barrier to nucleation or to mixing, though a bare metal atom reaches a compound only through its pure solid, and one atomic layer of the earlier film can react in each cycle, or in the whole of a reactant's run by itself. Many windows rest on that depth. Si or B that nothing takes up stays adsorbed, so its dose limits itself by assumption. Bare foreign adatoms that are under 1e-20 a site name no solid, unless the face also holds islands of them, or bare carbon chains.", "crowding": "A fragment's binding weakens as in DFT's layers of it, or of one with the same two or more atoms other than H, and steeply beyond the densest, which a small cell can make too sharp for a large ligand. Any other, and NH3, is raised by the layer's spreading pressure times its van der Waals footprint, and if it's volatile by at most its binding. Any attraction in DFT's layers is left out, unless single atoms gather into islands. A gas with a calculated vapour pressure counts as volatile above 1e-4 Pa, a sharp switch that can itself start or stop the growth. Only this cycle's own layers lend their curves, so another cycle on this face may crowd the same fragment differently. A molecule that may lie on top of the layer takes almost no room, so one that evaporates slowly can pile up past a layer. A metal complex's saddle is raised as its reactants are, and any other by the mean of its two sides. There are no hydrogen bonds between unlike species, so NH3 and H2O are hindered too much. In 5678 of our rev-vdW-DF2 calculations of a fragment or a saddle in a layer of another, made after this rule was chosen, the mean rise was 0.52 eV, and 0.80 eV by this rule, whose mean error was 0.50 eV (77% of the rises' mean size). 40% of those layers were of O, CO, Cl or F, and 75% on pure metals. A full layer can jam, since a step's products need their whole size in it, which can give a false lack of growth. Growth can be very sensitive to those sizes: making one residue 7% smaller cut one cycle's a hundredfold, and giving fragments that differ only in H their own sizes, in place of one, moved some onsets by over 200 K, in several functionals alike. The model also assumes that H crowds only H, that bare metal atoms crowd only each other, that a co-reactant's own O, N, halogen, Si, B, Al or Zn species crowd only each other (but for O beside a halide or oxide precursor), and that all the rest crowd each other. In DFT's layers those groups do crowd each other. The assumption stands in for a real layer's defects and for reactions on top of it, so the groups' amounts can add up to more than a real face holds. One further run has a single group. Where a layer was calculated in two cells, and its lone fragment binds more strongly in the wider one than in the narrower, that gain is left out, as is any smaller repulsion."}, "checks_against_measurements": ["This model missed our pass mark against published processes (70% of each outcome right, and temperatures within 50 K, better than guessing their median and 75% in order). So did an earlier version, whose cases guided its changes. It ran at its own doses, on flat faces, and is fitted to no case, but wasn't built blind to any. Growth counted, self-limited or not, at any temperature that the paper tried, unless one foreign solid stayed favoured. The figures are rev-vdW-DF2's. Its new cases are too few for a pass. Of 6 processes that grew the metal, it grew it in 3, but all of those are just old cases with one more dose. In 6 that grew an oxide or a nitride, it grew no metal, but nothing else either. For 7 precursors, its temperatures of decomposition were a mean 219 K from the published ones (42% of the absolute temperature; +162 K with its sign), or 120 K (23%; +40 K) if their carbon can become graphite, against 85 K for guessing their median. Many of the published ones are only upper bounds, and one is disputed. On the old cases, which are no test of the changes, it grew the metal in 19 of the 24 that did (RPBE in 4, and rev-vdW-DF2 in 2 if every adsorbate crowds every other), and wrongly in 3 of the 11 that didn't. It was off by 78 K (16%; +58 K) in 18 lowest reported temperatures of growth, against 47 K for guessing, and by 267 K (50%; +255 K) in 8 of decomposition, or 126 K (24%; +37 K) with graphite, against 86 K. Temperatures outside 50 to 650 °C count as those ends, and without graphite 9 of the 15 precursors didn't decompose below 650 °C. Most of the processes that grew the metal burn the ligands of Ru, Rh or Ir, and none confirms the model's growth from a chloride, or of a silicide or an aluminide.", "Against the tabulated enthalpies of 26 whole reactions of 12 precursors (halides, carbonyls and RuO₄), for each molecule of precursor, the mean absolute error was 1.57 eV (47% of the mean size) in rev-vdW-DF2, 1.59 (47%) in r²SCAN+rVV10, 1.94 (57%) in optB88-vdW and 1.76 (52%) in RPBE. Every one was too far uphill in every method, so the methods' spread doesn't show this error. VASP repeated three of them in all but RPBE, and was a further 0.05 to 0.36 eV uphill (2% to 13% of the error). In rev-vdW-DF2, 93 differences between them of over 0.3 eV (5.1 on average) were 15% off, and 95% had the right sign. So rev-vdW-DF2 missed our pass mark (0.5 eV and 15%). For 3 that burn two precursors' ligands, the mean absolute error was 5.53 eV (8.9% of the mean size) in rev-vdW-DF2, 4.46 (7.1%) in r²SCAN+rVV10, 5.67 (9.1%) in optB88-vdW and 4.88 (7.8%) in RPBE. So rev-vdW-DF2 missed our pass mark (the same).", "Against 15 barriers of small molecules on Ru, Rh, Ir and NiAl, derived from measurements (three are those of functionals that match molecular beams, one of them RPBE), the mean absolute error was 0.41 eV (46% of the mean size) in rev-vdW-DF2, 0.50 (55%) in r²SCAN+rVV10, 0.35 (39%) in optB88-vdW and 0.16 (18%) in RPBE. On average rev-vdW-DF2 put the 7 from the gas 0.56 eV (77%) too low, the 5 splittings on the surface 0.29 eV (31%) too low and the 3 recombinations 0.28 eV (22%) too high. In rev-vdW-DF2, 29 differences between them of over 0.2 eV (0.87 on average) were 58% off, and 86% had the right sign. So rev-vdW-DF2 missed our pass mark (0.2 eV and 25%, with differences under 50% off and 85% right in sign). RPBE met it. Trends between faces are barely tested. No measured case had a halogen, a precursor or a large ligand, or was on Mo or a silicide.", "Against 9 binding energies of H, O and small molecules on Ru, Rh and Ir, derived from measurements, the mean absolute error was 0.33 eV (29% of the mean size) in rev-vdW-DF2, 0.49 (43%) in r²SCAN+rVV10, 0.33 (29%) in optB88-vdW and 0.29 (25%) in RPBE. In rev-vdW-DF2, all of them were too strong. RPBE's error is mostly that of NH₃ and two alkanes, which it binds too weakly or not at all. In rev-vdW-DF2, 7 differences between them of over 0.2 eV (0.61 on average) were 25% off, and 100% had the right sign. So rev-vdW-DF2 missed our pass mark (0.2 eV and 25%, with differences under 50% off and 85% right in sign). Trends between faces are barely tested. No measured case had a halogen, a precursor or a large ligand, or was on Mo or a compound."], "this_network": {"fragments": 93, "steps": {"with a saddle": 129, "with no saddle on their lowest proposed path": 1, "with an estimated top": 2, "dropped, since a fragment of theirs falls apart by itself": 1}, "layers": 17}, "how_steps_are_given": "Each functional's list is the reaction energy and the barrier (electronic, in eV), and log10 of the rate constant per second at 200, 300 and 400 °C. All are for the bare face, and count from reactants that lie apart, so crowding changes them. A rate is the constant times each reactant's coverage, and a landing's is for one site at its dose's pressure. The bonds and the prefactor are rev-vdW-DF2's, and the prefactor goes with the electronic barrier at 300 °C. The lists of fastest steps rank only scissions, chosen transfers and desorption, and not additions or most other reverse steps, which may be faster.", "cycle": {"simulation": "rev-vdW-DF2's at 425 °C", "outcome": "self-limited growth, off the film's composition, with solid C favoured", "its last cycle's balance for each Ni atom, to two figures, without traces but with side reactions, which an endless supply of gas can make huge": "Ni(acac)2(g) + 0.54 SiCl4(g) + 5.8 H2(g) → 0.041 Ni3Si2(s) + 0.42 Ni2Si(s) + 0.028 NiSi(s) + 0.067 CH2CCHCCH(g) + 0.058 CH3CHCH2(g) + 0.37 CH3CCH(g) + 3.5 C2H4(g) + 0.41 C2H2(g) + 0.64 CO(g) + 2.1 HCl(g) + 3.4 H2O(g)", "route": "One closed route along that cycle's net flows, for one unit of Ni2Si. Others run beside it, so its net reaction needn't be the balance.", "net": {"reaction": "2 Ni(acac)2(g) + SiCl4(g) + 16 H2(g) → Ni2Si(s) + 10 C2H4(g) + 4 HCl(g) + 8 H2O(g)", "electronic energy, and free energy at 200, 300 and 400 °C with each gas at 1 bar, in eV": {"rev-vdW-DF2": [2.58, -0.06, -0.95, -1.78], "r²SCAN+rVV10": [2.87, 0.24, -0.66, -1.49], "optB88-vdW": [3.26, 0.62, -0.27, -1.11], "RPBE": [-0.26, -2.89, -3.78, -4.62]}, "agreement": "The functionals agree on the sign at 300 °C, where they differ by up to 3.51 eV, or 248% of its mean size.", "by_other_methods": {"about": "Enthalpy at 298 K, partly from measurement. The gases and the solid's free atoms are in each method, in Gaussians, with rev-vdW-DF2's vibrations. The atoms condense by their elements' measured enthalpies of sublimation (CRC Handbook, 2000), and a compound forms from its elements in rev-vdW-DF2. It has no spin–orbit coupling, whose lowering of a heavy atom would put deposition further downhill. No rate or simulation uses it. Against the tabulated enthalpies of 12 reductions of gaseous halides and oxides by H₂, the mean absolute error was 0.46 eV (20% of the mean size) in ωB97M-V, 0.55 (23%) in ωB97M(2) and 0.35 (15%) in CCSD(T). So ωB97M-V missed our pass mark (0.5 eV and 15%). On the 26 reactions by which the slabs' methods were checked, the mean absolute error was 0.72 eV (21% of the mean size) in ωB97M-V, 0.85 (25%) in ωB97M(2) and 0.32 (9.4%) in CCSD(T). On the 3 that burn ligands, the mean absolute error was 1.68 eV (2.7% of the mean size) in ωB97M-V, 1.68 (2.7%) in ωB97M(2) and 0.32 (2.1%) in CCSD(T) (on the 1 that gave a value). No scored case had Rh or Ir. The double hybrid ωB97M(2) can break down on Ni and Co complexes: it gives 4.0 eV for Ni(CO)4 → Ni + 4 CO, over twice CCSD(T)'s 1.9. No scored case had Co.", "enthalpy_at_25_°C_eV": {"CCSD(T)": 1.86, "ωB97M-V": 1.74, "ωB97M(2)": 3.16}}}, "doses": [{"dose": "Ni(acac)2", "sum": "2 Ni(acac)2(g) + 4 C2* + Si* → Ni2Si(s) + 4 CH2CCC* + 4 CHCCH* + 6 H2(g) + 8 O*", "steps": [{"step": "Ni(acac)2(g) → Ni(acac)2*", "times": "2", "rev-vdW-DF2": [-2.47, 0.0, 3.7, 3.7, 3.6], "r²SCAN+rVV10": [-2.86, 0.0, 3.7, 3.7, 3.6], "optB88-vdW": [-2.65, 0.0, 3.7, 3.7, 3.6], "RPBE": [-0.01, 0.0, -3.5, -3.4, -3.3]}, {"step": "Ni(acac)2* → Ni(acac)* + acac*", "times": "2", "note": "Its top is the highest of several saddles.", "rev-vdW-DF2": [-2.69, 0.05, 11.9, 12.0, 12.0], "r²SCAN+rVV10": [-2.8, 0.0, 13.0, 13.1, 13.1], "optB88-vdW": [-2.44, 0.07, 11.7, 11.8, 11.9], "RPBE": [-2.45, 0.22, 10.1, 10.5, 10.8], "bonds_at_the_saddle": "Ni–O 1.95 Å", "log10_prefactor": 12.4}, {"step": "Ni(acac)* → Ni* + acac*", "times": "2", "note": "Its lowest proposed path had no saddle. Any further barrier is the height of a pose on that path over the lowest one.", "rev-vdW-DF2": [-0.37, 0.15, 11.6, 11.9, 12.2], "r²SCAN+rVV10": [-0.41, 0.16, 11.5, 11.9, 12.2], "optB88-vdW": [-0.39, 0.12, 11.9, 12.2, 12.5], "RPBE": [-0.25, 0.08, 12.4, 12.6, 12.8], "log10_prefactor": 13.3}, {"step": "acac* → CH3C(CH)O* + CH3CO*", "times": "4", "rev-vdW-DF2": [-0.45, 0.75, 5.6, 6.9, 7.9], "r²SCAN+rVV10": [-0.6, 0.79, 5.2, 6.6, 7.6], "optB88-vdW": [-0.43, 0.69, 6.3, 7.5, 8.4], "RPBE": [-0.65, 0.6, 7.2, 8.3, 9.0], "bonds_at_the_saddle": "C–C 2.30 Å", "log10_prefactor": 13.6}, {"step": "CH3C(CH)O* → CH3CCH* + O*", "times": "4", "rev-vdW-DF2": [-0.78, 1.05, 1.4, 3.2, 4.6], "r²SCAN+rVV10": [-0.9, 1.19, -0.2, 2.0, 3.5], "optB88-vdW": [-0.8, 1.04, 1.4, 3.3, 4.6], "RPBE": [-0.68, 1.28, -1.1, 1.2, 2.8], "bonds_at_the_saddle": "C–O 1.81 Å", "log10_prefactor": 12.5}, {"step": "CH3CCH* → CH2CCH* + H*", "times": "4", "rev-vdW-DF2": [0.01, 1.2, 1.1, 3.1, 4.5], "r²SCAN+rVV10": [-0.07, 1.2, 1.1, 3.1, 4.5], "optB88-vdW": [0.02, 1.3, 0.1, 2.2, 3.8], "RPBE": [0.16, 1.39, -0.9, 1.4, 3.1], "bonds_at_the_saddle": "C–H 1.62 Å", "log10_prefactor": 13.6}, {"step": "CH2CCH* → CHCCH* + H*", "times": "4", "rev-vdW-DF2": [-0.11, 1.24, 1.3, 3.3, 4.7], "r²SCAN+rVV10": [-0.23, 1.22, 1.5, 3.5, 4.9], "optB88-vdW": [-0.09, 1.28, 0.8, 2.9, 4.4], "RPBE": [0.05, 1.37, -0.1, 2.2, 3.8], "bonds_at_the_saddle": "C–H 1.67 Å", "log10_prefactor": 14.2}, {"step": "CH3CO* → CH3C* + O*", "times": "4", "rev-vdW-DF2": [-0.76, 0.59, 7.1, 8.1, 8.9], "r²SCAN+rVV10": [-0.85, 0.6, 6.9, 8.0, 8.7], "optB88-vdW": [-0.78, 0.57, 7.3, 8.3, 9.0], "RPBE": [-0.65, 0.79, 5.0, 6.4, 7.4], "bonds_at_the_saddle": "C–O 1.98 Å", "log10_prefactor": 13.3}, {"step": "CH3C* → CH2C* + H*", "times": "4", "rev-vdW-DF2": [-0.26, 0.89, 4.4, 5.8, 6.8], "r²SCAN+rVV10": [-0.45, 0.83, 5.0, 6.3, 7.2], "optB88-vdW": [-0.26, 0.9, 4.2, 5.6, 6.7], "RPBE": [-0.15, 1.04, 2.7, 4.4, 5.6], "bonds_at_the_saddle": "C–H 1.59 Å", "log10_prefactor": 13.6}, {"step": "CH2C* + C2* → CH2CCC*", "times": "4", "rev-vdW-DF2": [-0.51, 1.52, -1.8, 1.0, 3.0], "r²SCAN+rVV10": [-0.47, 1.78, -4.6, -1.3, 1.1], "optB88-vdW": [-0.49, 1.48, -1.4, 1.3, 3.3], "RPBE": [-0.43, 1.36, -0.1, 2.4, 4.2], "bonds_at_the_saddle": "C–C 2.08 Å", "log10_prefactor": 14.4}, {"step": "2 H* → H2*", "times": "6", "rev-vdW-DF2": [1.15, 1.33, -0.4, 2.0, 3.7], "r²SCAN+rVV10": [1.43, 1.52, -2.3, 0.4, 2.3], "optB88-vdW": [1.15, 1.39, -1.0, 1.5, 3.2], "RPBE": [1.08, 1.35, -0.6, 1.8, 3.5], "bonds_at_the_saddle": "H–H 0.88 Å", "log10_prefactor": 13.7}, {"step": "H2* → H2(g)", "times": "6", "rev-vdW-DF2": [0.07, 0.07, 10.9, 10.9, 10.8], "r²SCAN+rVV10": [0.06, 0.06, 11.0, 11.0, 10.9], "optB88-vdW": [0.08, 0.08, 10.7, 10.7, 10.7], "RPBE": [-0.02, 0.0, 11.8, 11.6, 11.4], "log10_prefactor": 11.5}, {"step": "Ni* → Ni(s)", "times": "2", "reaction_energy_eV": {"rev-vdW-DF2": 0.51, "r²SCAN+rVV10": 0.51, "optB88-vdW": 0.49, "RPBE": 0.59}}, {"step": "Ni(s) + Si* → NiSi(s)", "times": "2", "reaction_energy_eV": {"rev-vdW-DF2": -0.52, "r²SCAN+rVV10": -0.36, "optB88-vdW": -0.51, "RPBE": -0.45}}, {"step": "2 NiSi(s) → Ni2Si(s) + Si*", "reaction_energy_eV": {"rev-vdW-DF2": -0.1, "r²SCAN+rVV10": -0.28, "optB88-vdW": -0.04, "RPBE": -0.16}}]}, {"dose": "SiCl4", "sum": "SiCl4(g) → 4 Cl* + Si*", "steps": [{"step": "SiCl4(g) → SiCl4*", "rev-vdW-DF2": [-0.41, 0.0, 4.8, 4.8, 4.7], "r²SCAN+rVV10": [-0.44, 0.0, 4.8, 4.8, 4.7], "optB88-vdW": [-0.52, 0.0, 4.8, 4.8, 4.7], "RPBE": [0.24, 0.24, -1.1, -0.4, 0.2]}, {"step": "SiCl4* → SiCl3* + Cl*", "rev-vdW-DF2": [-1.53, 0.52, 6.9, 7.8, 8.5], "r²SCAN+rVV10": [-1.67, 0.6, 6.0, 7.1, 7.9], "optB88-vdW": [-1.53, 0.55, 6.6, 7.6, 8.3], "RPBE": [-1.28, 0.81, 3.9, 5.3, 6.4], "bonds_at_the_saddle": "Si–Cl 2.13 Å", "log10_prefactor": 12.4}, {"step": "SiCl3* → SiCl2* + Cl*", "rev-vdW-DF2": [-0.62, 0.15, 11.2, 11.5, 11.7], "r²SCAN+rVV10": [-0.7, 0.17, 11.0, 11.3, 11.5], "optB88-vdW": [-0.57, 0.21, 10.6, 10.9, 11.2], "RPBE": [-0.58, 0.31, 9.5, 10.1, 10.5], "bonds_at_the_saddle": "Si–Cl 2.98 Å", "log10_prefactor": 12.8}, {"step": "SiCl2* → SiCl* + Cl*", "rev-vdW-DF2": [-0.84, 0.35, 8.6, 9.2, 9.7], "r²SCAN+rVV10": [-1.06, 0.34, 8.7, 9.3, 9.8], "optB88-vdW": [-0.74, 0.46, 7.4, 8.3, 8.9], "RPBE": [-0.78, 0.54, 6.5, 7.6, 8.2], "bonds_at_the_saddle": "Cl–Si 2.42 Å", "log10_prefactor": 12.3}, {"step": "SiCl* → Cl* + Si*", "rev-vdW-DF2": [-0.37, 0.65, 5.4, 6.6, 7.4], "r²SCAN+rVV10": [-0.43, 0.63, 5.6, 6.8, 7.6], "optB88-vdW": [-0.37, 0.72, 4.6, 5.9, 6.9], "RPBE": [-0.32, 0.76, 4.2, 5.6, 6.6], "bonds_at_the_saddle": "Si–Cl 2.78 Å", "log10_prefactor": 12.3}]}, {"dose": "H2", "sum": "4 CH2CCC* + 4 CHCCH* + 22 H2(g) + 4 Cl* + 8 O* → 10 C2H4(g) + 4 HCl(g) + 8 H2O(g) + 4 C2*", "steps": [{"step": "CH2CCC* → CH2C* + C2*", "times": "4", "rev-vdW-DF2": [0.51, 2.04, -6.9, -3.2, -0.6], "r²SCAN+rVV10": [0.47, 2.25, -9.1, -5.0, -2.1], "optB88-vdW": [0.49, 1.97, -6.1, -2.6, 0.0], "RPBE": [0.43, 1.79, -4.2, -1.0, 1.3], "bonds_at_the_saddle": "C–C 2.08 Å", "log10_prefactor": 14.8}, {"step": "CHCCH* → CHC* + CH*", "times": "4", "rev-vdW-DF2": [0.71, 1.85, -6.0, -2.7, -0.3], "r²SCAN+rVV10": [0.72, 1.88, -6.3, -2.9, -0.5], "optB88-vdW": [0.69, 1.88, -6.3, -2.9, -0.5], "RPBE": [0.68, 2.02, -7.8, -4.1, -1.5], "bonds_at_the_saddle": "C–C 2.10 Å", "log10_prefactor": 13.6}, {"step": "H2(g) → H2*", "times": "22", "rev-vdW-DF2": [-0.07, 0.0, 5.8, 5.7, 5.7], "r²SCAN+rVV10": [-0.06, 0.0, 5.8, 5.7, 5.7], "optB88-vdW": [-0.08, 0.0, 5.8, 5.7, 5.7], "RPBE": [0.02, 0.02, 5.8, 5.7, 5.7]}, {"step": "H2* → 2 H*", "times": "22", "rev-vdW-DF2": [-1.15, 0.18, 7.8, 8.0, 8.2], "r²SCAN+rVV10": [-1.43, 0.09, 8.8, 8.9, 8.9], "optB88-vdW": [-1.15, 0.25, 7.1, 7.5, 7.7], "RPBE": [-1.08, 0.28, 6.8, 7.2, 7.5], "bonds_at_the_saddle": "H–H 0.88 Å", "log10_prefactor": 9.6}, {"step": "CH2C* + H* → CH2CH*", "times": "4", "rev-vdW-DF2": [-0.42, 1.58, -2.8, 0.0, 2.0], "r²SCAN+rVV10": [-0.36, 1.76, -4.8, -1.6, 0.6], "optB88-vdW": [-0.43, 1.63, -3.5, -0.5, 1.5], "RPBE": [-0.52, 1.53, -2.4, 0.4, 2.3], "bonds_at_the_saddle": "C–H 1.62 Å", "log10_prefactor": 13.9}, {"step": "CHC* + H* → C2H2*", "times": "4", "rev-vdW-DF2": [-0.7, 1.15, 1.6, 3.6, 5.1], "r²SCAN+rVV10": [-0.73, 1.25, 0.6, 2.8, 4.4], "optB88-vdW": [-0.7, 1.21, 1.0, 3.2, 4.7], "RPBE": [-0.82, 1.25, 0.6, 2.8, 4.3], "bonds_at_the_saddle": "C–H 1.88 Å", "log10_prefactor": 13.8}, {"step": "2 CH* → C2H2*", "times": "2", "rev-vdW-DF2": [-0.19, 1.48, -3.1, -0.3, 1.6], "r²SCAN+rVV10": [-0.15, 1.59, -4.2, -1.2, 0.9], "optB88-vdW": [-0.2, 1.5, -3.3, -0.5, 1.5], "RPBE": [-0.3, 1.45, -2.7, 0.0, 1.9], "bonds_at_the_saddle": "C–C 2.11 Å", "log10_prefactor": 12.7}, {"step": "C2H2* + H* → CH2CH*", "times": "6", "rev-vdW-DF2": [-0.23, 1.06, 2.0, 3.9, 5.3], "r²SCAN+rVV10": [-0.15, 1.23, 0.3, 2.5, 4.1], "optB88-vdW": [-0.24, 1.14, 1.2, 3.3, 4.7], "RPBE": [-0.23, 1.26, -0.1, 2.2, 3.8], "bonds_at_the_saddle": "C–H 1.83 Å", "log10_prefactor": 13.3}, {"step": "CH2CH* + H* → C2H4*", "times": "10", "rev-vdW-DF2": [0.35, 1.72, -4.4, -1.3, 0.9], "r²SCAN+rVV10": [0.5, 1.9, -6.4, -2.9, -0.4], "optB88-vdW": [0.34, 1.72, -4.4, -1.3, 0.9], "RPBE": [0.27, 1.77, -5.0, -1.7, 0.5], "bonds_at_the_saddle": "C–H 1.88 Å", "log10_prefactor": 13.9}, {"step": "C2H4* → C2H4(g)", "times": "10", "rev-vdW-DF2": [1.76, 1.76, -0.8, 2.3, 4.5], "r²SCAN+rVV10": [2.01, 2.01, -3.6, 0.0, 2.5], "optB88-vdW": [1.74, 1.74, -0.6, 2.5, 4.6], "RPBE": [1.14, 1.14, 5.7, 7.7, 9.1], "log10_prefactor": 17.7}, {"step": "Cl* + H* → HCl*", "times": "4", "rev-vdW-DF2": [1.89, 1.94, -7.1, -3.6, -1.1], "r²SCAN+rVV10": [2.16, 2.17, -9.5, -5.6, -2.8], "optB88-vdW": [1.92, 2.02, -7.9, -4.3, -1.7], "RPBE": [1.82, 1.96, -7.3, -3.7, -1.2], "bonds_at_the_saddle": "Cl–H 1.40 Å", "log10_prefactor": 13.5}, {"step": "HCl* → HCl(g)", "times": "4", "rev-vdW-DF2": [0.28, 0.28, 11.5, 11.9, 12.1], "r²SCAN+rVV10": [0.29, 0.29, 11.3, 11.7, 12.0], "optB88-vdW": [0.31, 0.31, 11.2, 11.6, 11.9], "RPBE": [-0.04, 0.0, 13.0, 13.1, 13.1], "log10_prefactor": 14.3}, {"step": "H* + O* → OH*", "times": "16", "rev-vdW-DF2": [0.51, 1.43, -1.4, 1.1, 2.9], "r²SCAN+rVV10": [0.59, 1.59, -3.1, -0.3, 1.7], "optB88-vdW": [0.56, 1.55, -2.6, 0.1, 2.1], "RPBE": [0.35, 1.47, -1.8, 0.8, 2.7], "bonds_at_the_saddle": "O–H 1.27 Å", "log10_prefactor": 13.7}, {"step": "2 OH* → H2O* + O*", "times": "8", "rev-vdW-DF2": [0.89, 0.89, 2.5, 4.2, 5.5], "r²SCAN+rVV10": [0.93, 0.93, 2.0, 3.9, 5.2], "optB88-vdW": [0.95, 0.95, 1.9, 3.7, 5.0], "RPBE": [1.06, 1.06, 0.7, 2.7, 4.2], "bonds_at_the_saddle": "O–H 1.14 Å, H–O 1.34 Å", "log10_prefactor": 12.1}, {"step": "H2O* → H2O(g)", "times": "8", "rev-vdW-DF2": [0.6, 0.6, 9.8, 10.8, 11.4], "r²SCAN+rVV10": [0.78, 0.78, 7.8, 9.1, 10.0], "optB88-vdW": [0.56, 0.56, 10.2, 11.1, 11.6], "RPBE": [0.21, 0.21, 13.0, 13.1, 13.1], "log10_prefactor": 16.0}]}]}, "competing_reactions": {"fastest_steps_of_each_reactant_and_ligand": {"Ni(acac)2*": [{"step": "Ni(acac)2* → Ni(acac)* + acac*", "values": "as above"}, {"step": "Ni(acac)2* → Ni(CH3C(O)CHC(CH2)O)(acac)* + H*", "note": "Its top is the highest of several saddles.", "rev-vdW-DF2": [-1.86, 0.47, 9.0, 9.6, 10.0], "r²SCAN+rVV10": [-2.04, 0.49, 8.8, 9.4, 9.8], "optB88-vdW": [-1.75, 0.64, 7.1, 8.0, 8.6], "RPBE": [-1.66, 0.74, 6.0, 7.1, 7.9], "bonds_at_the_saddle": "C–H 1.60 Å", "log10_prefactor": 13.6}, {"step": "Ni(acac)2* + H* → Ni(acac)* + Hacac*", "note": "Its top isn't a converged saddle, but is held where a learned potential's was.", "rev-vdW-DF2": [-1.57, 0.71, 4.4, 5.8, 6.7], "r²SCAN+rVV10": [-1.61, 1.01, 1.2, 3.1, 4.4], "optB88-vdW": [-1.23, 0.87, 2.7, 4.3, 5.5], "RPBE": [-1.19, 0.7, 4.5, 5.8, 6.8], "log10_prefactor": 12.0}, {"step": "Ni(acac)2* → Ni(acac)2(g)", "rev-vdW-DF2": [2.47, 2.47, -6.0, -1.5, 1.7], "r²SCAN+rVV10": [2.86, 2.86, -10.2, -4.9, -1.3], "optB88-vdW": [2.65, 2.65, -8.0, -3.1, 0.3], "RPBE": [0.01, 0.01, 13.0, 13.1, 13.1], "log10_prefactor": 20.2}], "SiCl4*": [{"step": "SiCl4* → SiCl4(g)", "rev-vdW-DF2": [0.41, 0.41, 12.0, 12.5, 12.9], "r²SCAN+rVV10": [0.44, 0.44, 11.7, 12.3, 12.7], "optB88-vdW": [0.52, 0.52, 10.8, 11.5, 12.0], "RPBE": [-0.24, 0.0, 13.0, 13.1, 13.1], "log10_prefactor": 16.1}, {"step": "SiCl4* → SiCl3* + Cl*", "values": "as above"}], "H2*": [{"step": "H2* → H2(g)", "values": "as above"}, {"step": "H2* → 2 H*", "values": "as above"}], "acac*": [{"step": "acac* → CH3C(CH)O* + CH3CO*", "values": "as above"}, {"step": "acac* → CH3C(O)CHC(CH2)O* + H*", "rev-vdW-DF2": [-0.23, 0.78, 5.7, 6.9, 7.7], "r²SCAN+rVV10": [-0.35, 0.81, 5.3, 6.6, 7.4], "optB88-vdW": [-0.24, 0.78, 5.7, 6.9, 7.7], "RPBE": [-0.14, 0.84, 5.0, 6.3, 7.2], "bonds_at_the_saddle": "C–H 1.50 Å", "log10_prefactor": 13.7}]}, "the_precursor_alone": {"about": "One dose and purge of the precursor on the clean face at 400 °C, in rev-vdW-DF2's simulation.", "gases_given_off_less_taken_up_per_nm2": {"H2(g)": 3.7, "Ni(acac)2(g)": -1.1, "CH3CCH(g)": 0.14, "CO(g)": 0.064, "C2H2(g)": 0.034, "CH2CCHCCH(g)": 0.0064}, "left_on_each_nm2": {"O*": 4.2, "Si*": 2.6, "Ni*": 1.3, "CHCCH*": 1.1, "CH2CCHCCH*": 0.74, "CH2CCC*": 0.7}, "one_of_its_routes": "Ni(acac)2(g) → Ni* + 2 CH2CCHCCH* + 3 H2(g) + 4 O*", "steps": [{"step": "Ni(acac)2(g) → Ni(acac)2*", "values": "as above"}, {"step": "Ni(acac)2* → Ni(acac)* + acac*", "values": "as above"}, {"step": "Ni(acac)* → Ni* + acac*", "values": "as above"}, {"step": "acac* → CH3C(O)CHC(CH2)O* + H*", "times": "2", "values": "as above"}, {"step": "CH3C(O)CHC(CH2)O* → CH3CCHC(CH2)O* + O*", "times": "2", "rev-vdW-DF2": [-0.69, 0.74, 5.6, 7.0, 7.9], "r²SCAN+rVV10": [-0.77, 0.78, 5.2, 6.6, 7.6], "optB88-vdW": [-0.7, 0.73, 5.7, 7.0, 8.0], "RPBE": [-0.58, 0.93, 3.7, 5.4, 6.6], "bonds_at_the_saddle": "C–O 1.95 Å", "log10_prefactor": 13.5}, {"step": "CH3CCHC(CH2)O* → CH3CCHCCH2* + O*", "times": "2", "rev-vdW-DF2": [-1.31, 1.13, 2.2, 4.2, 5.7], "r²SCAN+rVV10": [-1.45, 1.21, 1.4, 3.5, 5.1], "optB88-vdW": [-1.34, 1.05, 3.1, 5.0, 6.3], "RPBE": [-1.36, 0.94, 4.2, 5.9, 7.1], "bonds_at_the_saddle": "C–O 2.30 Å", "log10_prefactor": 14.2}, {"step": "CH3CCHCCH2* → CH2CCHCCH2* + H*", "times": "2", "rev-vdW-DF2": [-0.06, 1.06, 2.8, 4.5, 5.7], "r²SCAN+rVV10": [-0.21, 1.08, 2.5, 4.3, 5.6], "optB88-vdW": [-0.03, 1.07, 2.7, 4.4, 5.7], "RPBE": [0.04, 1.22, 1.2, 3.2, 4.6], "bonds_at_the_saddle": "C–H 1.62 Å", "log10_prefactor": 13.9}, {"step": "CH2CCHCCH2* → CH2CCHCCH* + H*", "times": "2", "rev-vdW-DF2": [-0.17, 1.27, 0.5, 2.7, 4.2], "r²SCAN+rVV10": [-0.23, 1.29, 0.3, 2.5, 4.0], "optB88-vdW": [-0.24, 1.28, 0.3, 2.5, 4.1], "RPBE": [-0.19, 1.38, -0.7, 1.7, 3.4], "bonds_at_the_saddle": "C–H 1.66 Å", "log10_prefactor": 13.8}, {"step": "2 H* → H2*", "times": "3", "values": "as above"}, {"step": "H2* → H2(g)", "times": "3", "values": "as above"}]}, "by_thermodynamics": {"about": "Each reactant's most favourable overall reaction by itself or with the film, whatever its rate, among the calculated solids and this network's gases, by rev-vdW-DF2's free energy at 300 °C.", "Ni(acac)2": {"reaction": "25 NiSi(s) + Ni(acac)2(g) → 13 Ni2Si(s) + 2 SiO2(s) + 10 SiC(s) + 7 H2(g)", "electronic energy, and free energy at 200, 300 and 400 °C with each gas at 1 bar, in eV": {"rev-vdW-DF2": [-10.33, -14.33, -14.87, -15.39], "r²SCAN+rVV10": [-12.26, -16.26, -16.8, -17.32], "optB88-vdW": [-11.49, -15.49, -16.03, -16.55], "RPBE": [-6.59, -10.59, -11.13, -11.65]}, "agreement": "The functionals agree on the sign at 300 °C, where they differ by up to 5.67 eV, or 39% of its mean size."}, "SiCl4": "none", "H2": "none"}, "decomposition_in_the_gas": {"method": "Single points in Gaussian bases in our DFT code, on PBE0-D3(BJ) structures, for the single steps that a search with the learned potential OrbMol-v2 found likeliest. Saddles have transition-state theory's rates, and bonds that break without one a ceiling, from rejoining at every collision. The rates are for 10 Pa of the vapour in 100 Pa of N2, and are forward ones alone, so less is lost where the products rejoin. Surfaces, chains and routes of several steps aren't counted, and can be far faster. Against 5 measured rates of silanes' and aluminium alkyls' eliminations at high pressure, the rates were off by a mean factor of 18.1 in ωB97M-V, 19.8 in PBE0-D3(BJ) and 86.0 in r²SCAN-D4. As free-energy barriers, in ωB97M-V, 8 differences between them of over 0.2 eV (0.68 on average) were 29% off, and 100% had the right sign. So ωB97M-V missed our pass mark (tenfold, with differences under 50% off and 85% right in sign). No transition metal's rate was checked, nor the slowing at low pressure. These rates aren't in the simulation.", "Ni(acac)2": {"fastest_at_400_°C": "Ni(acac)2 → Ni(acac)(CH3) + CH3C(O)CHCO", "doubts": ["Some of these results are doubtful; see the notes after them."], "log10 of a ceiling on the calculated channels' forward rate per second at 200, 300 and 400 °C": {"ωB97M-V": [-10.2, -6.0, -3.0], "PBE0-D3(BJ)": [-9.4, -5.3, -2.4], "r²SCAN-D4": [-10.0, -4.3, -0.3], "ωB97M(2)": [-12.4, -6.2, -1.9], "CCSD(T)": [-10.5, -4.7, -0.6]}, "notes_on_the_results": {"doubts": ["The fastest channel, Ni(acac)2 → Ni(acac)(CH3) + CH3C(O)CHCO, needs a change of spin, so its real rate may be lower by many powers of ten.", "ωB97M-V's barrier of Ni(acac)2 → Ni(acac)(CH3) + CH3C(O)CHCO is 31 kJ/mol above CCSD(T)'s 192 (both electronic), so the main value is unsure."]}}, "SiCl4": {"fastest_at_400_°C": "SiCl4 → SiCl3 + Cl", "log10 of a ceiling on the calculated channels' forward rate per second at 200, 300 and 400 °C": {"ωB97M-V": [-33.7, -25.2, -19.3], "PBE0-D3(BJ)": [-31.8, -23.6, -18.0], "r²SCAN-D4": [-31.6, -23.5, -17.9], "ωB97M(2)": [-33.3, -24.9, -19.1], "CCSD(T)": [-32.7, -24.4, -18.6]}}, "H2": {"fastest_at_400_°C": "H2 → 2 H", "log10 of a ceiling on the calculated channels' forward rate per second at 200, 300 and 400 °C": {"ωB97M-V": [-39.8, -31.6, -25.8], "PBE0-D3(BJ)": [-38.0, -30.1, -24.5], "r²SCAN-D4": [-39.4, -31.3, -25.6], "ωB97M(2)": [-39.8, -31.6, -25.8], "CCSD(T)": [-40.2, -31.9, -26.1]}}}}, "simulated_growth": {"about": "Simulated every 25 °C. Growth is the metal's atoms a nm² in the last cycle, and counts from 0.15. It's unlimited, as in chemical vapour deposition, if it's over 30 or if a dose of the precursor by itself still deposits over a quarter as much after 200 to 1,900 s of it, on the shared steps, which lack any traps or routes that this cycle's add. That deposit may then still be changing, by tenfold or more. What one reactant deposits otherwise is named at about that share, and etching is a net loss of the metal. Such rates assume an endless supply of gas. Self-limited growth needn't be saturated, since the cycle may clear the residues that stop a reactant by itself. A window is where growth is self-limited, the metal's share of the deposit is within 9 at.% of the film's, the precursor doesn't go on depositing with its residues, and no foreign solid is named. One is named only if it's favoured at the end of every dose (in unlimited growth, of the precursor's), among the elements and the incomplete set of compounds, nearly all binary, that were calculated. The face also has to hold over one atom a nm² of each of its foreign elements, even if only in whole ligands, so a solid may be favoured within a window too. Of several, the one that gains most for each of its atoms is named, though another may be more stable. All four functionals put every checked deposition from a halide, a carbonyl or RuO4 too far uphill, by about half of its enthalpy's mean size, so a lack of growth, or etching, may be false even where they agree.", "doubt": "Any metal from the precursor by itself grows at this compound face's rates, though it would soon cover the face, so such growth may be false. The precursor's carbon has no sink in the model's main runs, so any that stays shuts the face, and limits the growth by assumption. A lack of deposition by the precursor alone, or a window's upper end, is therefore no sign that it's stable. In the other limit, if its carbon can also become graphite with no barrier, which may be too easy, the precursor alone still stops up to 650 °C in rev-vdW-DF2. Other residues, or fragments that don't reach bare C, can still shut the face, so that is no sign of stability either. At 375 to 400 °C in r²SCAN+rVV10 the cycles don't settle, but swing, and their mean is given. Such swings need the model's uniform layer, and may not be real. Near or below the simulated amounts of O*, DFT's layers rebuild the face or react, so their saturation is unsure, and a real face may go on reacting.", "rev-vdW-DF2": {"outcomes": {"50 to 150 °C": "no growth of NiSi, with solid SiO2 favoured", "175 to 200 °C": "no growth of NiSi, with solid C favoured", "225 to 275 °C": "no growth of NiSi, with solid SiO2 favoured", "300 to 400 °C": "no growth of NiSi, with solid C favoured", "425 °C": "self-limited growth, off the film's composition, with solid C favoured", "450 °C": "self-limited growth, off the film's composition, with solid SiO2 favoured", "475 to 650 °C": "self-limited growth, off the film's composition"}, "°C": [100, 150, 200, 250, 300, 350, 400], "Ni in a cycle": [0, 0, 0.01, 0.015, 0.0065, 0.016, 0.12], "Si in a cycle": [0, 0, 0, 0.0078, 0.01, 0.024, 0.092], "Ni from the precursor alone, with no sink for its carbon": [0, 0, 0, 0, 0, 0, 0], "Ni from the precursor alone, if its residues can form solids, and its carbon graphite, with no barrier": [0, 0, 0, 0, 0, 0, 0.0056], "still_changing_in_the_last_cycle": "200 to 275 and 350 °C", "C left in broken ligands by its first dose": [24, 17, 12, 12, 10, 10, 10], "at_400_°C_where_the_cycles_give_no_growth": {"left_on_each_nm2": {"Si*": 2.5, "CH2CCHCCH*": 1.5, "CH2CCC*": 1.2, "Ni*": 1.2}, "most_limiting_step": "CH2CCC* → CH2C* + C2*, in the dose and purge of H2. Its barrier on the bare face is 2.04 eV. Made ten times faster both ways, it raises the growth a few cycles later from 0.12 to 0.31, the most of 41 tried that pile up no residue. Over the last 20 of 200 more cycles the mean growth is 0.32 with that haste, and 0.12 without."}}, "r²SCAN+rVV10": {"outcomes": {"50 to 175 °C": "no growth of NiSi, with solid SiO2 favoured", "200 °C": "no growth of NiSi, with solid C favoured", "225 °C": "no growth of NiSi, with solid SiO2 favoured", "250 to 300 °C": "no growth of NiSi, with solid C favoured", "325 to 375 °C": "no growth of NiSi, with solid SiO2 favoured", "400 to 425 °C": "no growth of NiSi, with solid SiC favoured", "450 to 500 °C": "self-limited growth, off the film's composition, with solid C favoured", "525 to 550 °C": "self-limited growth, off the film's composition, with solid SiO2 favoured", "575 to 625 °C": "self-limited growth, off the film's composition", "650 °C": "self-limited growth, off the film's composition; a dose converts or removes nearly all of the main solid within reach, so the amounts may depend on that assumed depth"}, "°C": [100, 150, 200, 250, 300, 350, 400], "Ni in a cycle": [0, 0, 0, 0, 0.025, 0.037, 0.032], "Si in a cycle": [0, 0, 0, 0, 0.012, 0.019, 0.016], "Ni from the precursor alone, with no sink for its carbon": [0, 0, 0, 0, 0, 0, 0], "Ni from the precursor alone, if its residues can form solids, and its carbon graphite, with no barrier": [0, 0, 0, 0, 0, 0, 0], "still_changing_in_the_last_cycle": "275 to 350 °C", "where_the_layer_swings_from_cycle_to_cycle_so_that_the_last_ones'_mean_is_given": "375 to 425 °C", "C left in broken ligands by its first dose": [25, 25, 15, 16, 17, 14, 12], "at_400_°C_where_the_cycles_give_no_growth": {"left_on_each_nm2": {"CH2CCC*": 4.0, "Ni*": 2.6, "Si*": 2.3, "O*": 0.84}}}, "optB88-vdW": {"outcomes": {"50 to 150 °C": "no growth of NiSi, with solid SiO2 favoured", "175 to 200 °C": "no growth of NiSi, with solid C favoured", "225 to 400 °C": "no growth of NiSi, with solid SiO2 favoured", "425 °C": "self-limited growth, with solid C favoured", "450 °C": "self-limited growth, with solid SiO2 favoured", "475 °C": "self-limited growth, off the film's composition, with solid SiO2 favoured", "500 to 625 °C": "self-limited growth, off the film's composition", "650 °C": "unlimited growth, off the film's composition, with solid C favoured; the precursor by itself deposits more if its residues can form Ni3C (which is unstable to its elements at 300 °C, and so stands for an impure film)"}, "°C": [100, 150, 200, 250, 300, 350, 400], "Ni in a cycle": [0, 0.0065, 0, 0, 0.012, 0.022, 0.038], "Si in a cycle": [0, 0, 0, 0, 0.0092, 0.022, 0.038], "Ni from the precursor alone, with no sink for its carbon": [0, 0, 0.0075, 0, 0.0056, 0, 0], "Ni from the precursor alone, if its residues can form solids, and its carbon graphite, with no barrier": [0, 0, 0.01, 0, 0.0055, 0, 0], "still_changing_in_the_last_cycle": "350 to 400 °C", "earlier_cycles_that_did_grow_where_the_last_doesn't,_if_ten_or_more": {"400 °C": 12}, "C left in broken ligands by its first dose": [25, 15, 17, 16, 12, 11, 11], "at_400_°C_where_the_cycles_give_no_growth": {"left_on_each_nm2": {"CH2CCC*": 3.5, "Si*": 2.5, "O*": 2.2, "Ni*": 0.31}, "most_limiting_step": "CH2CCC* → CH2C* + C2*, in the dose and purge of H2. Its barrier on the bare face is 1.97 eV. Made ten times faster both ways, it raises the growth a few cycles later from 0.038 to 0.17, the most of 36 tried that pile up no residue. Over the last 20 of 200 more cycles the mean growth is 0.18 with that haste, and 0.036 without."}}, "RPBE": {"outcomes": {"50 to 650 °C": "no growth of NiSi"}, "°C": [100, 150, 200, 250, 300, 350, 400], "Ni in a cycle": [0, 0, 0, 0, 0, 0, 0], "Si in a cycle": [0, 0, 0, 0, 0, 0, 0], "Ni from the precursor alone, with no sink for its carbon": [0, 0, 0, 0, 0, 0, 0], "Ni from the precursor alone, if its residues can form solids, and its carbon graphite, with no barrier": [0, 0, 0, 0, 0, 0, 0], "C left in broken ligands by its first dose": [0, 0, 0, 0, 0, 0, 0], "at_400_°C_where_the_cycles_give_no_growth": {"left_on_each_nm2": {"Si*": 2.6, "Ni*": 2.1}, "most_limiting_step": "Ni(acac)2* → Ni(acac)* + acac*, in the dose and purge of Ni(acac)2. Its barrier on the bare face is 0.22 eV. Made ten times faster both ways, it raises the growth a few cycles later from 1.9e-05 to 0.00018, the most of 33 tried that pile up no residue. Over the last 20 of 200 more cycles the mean growth is 0.00015 with that haste, and 1.8e-05 without."}}, "rev-vdW-DF2, if every adsorbate crowds every other": {"50 to 150 °C": "no growth of NiSi, with solid SiO2 favoured", "175 to 475 °C": "no growth of NiSi, with solid C favoured", "500 to 525 °C": "self-limited growth, off the film's composition, with solid C favoured", "550 °C": "self-limited growth, off the film's composition; the precursor by itself deposits more if its residues can form Ni3C (which is unstable to its elements at 300 °C, and so stands for an impure film)", "575 to 650 °C": "unlimited growth, off the film's composition, with solid C favoured; the precursor by itself deposits more if its residues can form Ni3C (which is unstable to its elements at 300 °C, and so stands for an impure film)"}, "rev-vdW-DF2, if a metal atom can join or leave the film with one halogen, as at a kink": {"50 to 150 °C": "no growth of NiSi, with solid SiO2 favoured", "175 to 200 °C": "no growth of NiSi, with solid C favoured", "225 to 275 °C": "no growth of NiSi, with solid SiO2 favoured", "300 to 400 °C": "no growth of NiSi, with solid C favoured", "425 °C": "self-limited growth, off the film's composition, with solid C favoured", "450 °C": "self-limited growth, off the film's composition, with solid SiO2 favoured", "475 to 650 °C": "self-limited growth, off the film's composition"}}, "one_simulated_cycle": {"about": "Cycle 100 of rev-vdW-DF2's simulation at 425 °C, on each nm². Only the largest amounts are given.", "doses": [{"dose": "Ni(acac)2", "gases_given_off_less_taken_up": {"H2(g)": 1.2, "Ni(acac)2(g)": -0.39, "CO(g)": 0.083, "CH3CCH(g)": 0.041, "CH2CCHCCH(g)": 0.026, "C2H2(g)": 0.025}, "left_after_its_purge": {"Si*": 2.6, "O*": 2.5, "Ni*": 2.2, "CH2CCC*": 1.2, "CH2CCHCCH*": 1.1, "CHCCH*": 0.76}, "change_in_solids": {"Ni2Si(s)": 0.2, "NiSi(s)": -0.07, "Ni3Si2(s)": -0.067}}, {"dose": "SiCl4", "gases_given_off_less_taken_up": {"SiCl4(g)": -0.21, "H2(g)": 0.085, "CO(g)": 0.085}, "left_after_its_purge": {"O*": 2.5, "Si*": 1.9, "Ni*": 1.6, "CH2CCC*": 1.2, "CH2CCHCCH*": 1.1, "Cl*": 0.83}, "change_in_solids": {"NiSi(s)": 0.6, "Ni2Si(s)": -0.58, "Ni3Si2(s)": 0.41}}, {"dose": "H2", "gases_given_off_less_taken_up": {"H2(g)": -3.5, "C2H4(g)": 1.4, "H2O(g)": 1.3, "HCl(g)": 0.84, "C2H2(g)": 0.14, "CH3CCH(g)": 0.1, "CO(g)": 0.085}, "left_after_its_purge": {"Si*": 2.6, "Ni*": 2.0, "O*": 1.1, "CH2CCHCCH*": 0.93, "CH2CCC*": 0.7, "C2*": 0.48}, "change_in_solids": {"Ni2Si(s)": 0.55, "NiSi(s)": -0.52, "Ni3Si2(s)": -0.32}}]}, "simulated_window_up_to_400_°C": {"rev-vdW-DF2": "none", "r²SCAN+rVV10": "none", "optB88-vdW": "none", "RPBE": "none", "agreement": "No functional has one.", "rev-vdW-DF2, if every adsorbate crowds every other": "none", "rev-vdW-DF2, if a metal atom can join or leave the film with one halogen, as at a kink": "none"}}